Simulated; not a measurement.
{"material": "amorphous As₁₈Te₅₅Se₂₇", "family": "selector and phase-change alloys", "design": {"base": "Te", "second": "As", "second_percent": 18, "third": "Se", "third_percent": 27, "fourth": null, "fourth_percent": 0}, "nominal_atomic_percent": {"As": 18.0, "Se": 27.0, "Te": 55.0}, "method": "One cell of this glass. A learned potential (a NEP) made a melt of about 100 atoms at 1400 K. The DFT code then cooled it on r²SCAN+rVV10's own forces, from 1200 to 300 K at 14 K/ps under 0.3 GPa, at Γ, with large-core PAW datasets, a cutoff of 300 eV, a smearing of 0.15 eV, steps of 10 fs and a loose convergence of the electrons. It then relaxed the atoms and the volume at 0 K, with its usual datasets. One cell's values scatter about the glass's. The load was chosen to bring six trial glasses near their measured densities when a learned potential cooled them. So fast a quench leaves more disorder than a real glass has, and the composition may really crystallise or unmix. The DFT code calculated the cells in r²SCAN+rVV10 at Γ, without spin. A cell counts as relaxed if no force is over 0.15 eV/Å. A learned potential proposes how the ions follow a strain or a field, and directions in which it slides are pinned. That can leave one cell's modulus a fifth too high. The moduli are Voigt's averages, an upper bound. Neighbours are counted within 0.4 Å of the sum of their covalent radii but not across four-membered rings, and their means are over the atoms. The mean bond length averages each kind of bond's median. The formation energy is from the elements' crystals, in the same build and at the same cutoff but on their own k-meshes, with no correction. The electrons' responses are plain r²SCAN's. ε∞ and the Born charges are by perturbation theory, on a shifted 2×2×2 mesh. The spectrum is the DFT code's, of independent electrons on a 2×2×2 mesh, with the empty bands raised by HSE06's shift. Tauc's line is fitted where α is 100,000 to 400,000 per cm. The index is at 1550 nm, from that spectrum alone. The index leaves out the defects' absorption, below the Tauc gap or under 0.25 eV in r²SCAN. From that cut up to the foot of the range of Tauc's fit, or to 0.2 eV above the cut if that is higher, ε₂ is capped by a curve of Tauc's form, (1 − cut/E)², which is scaled to meet the spectrum there, so that ε₂ falls to zero with no step. That shape is a choice. The cut, and the share of ε₂ that the cap keeps, are the whole glass's. A nearly gapless cell's index can be a fifth from the others'. In plain r²SCAN this cell's gap is 0.67 eV at Γ, but 0.52 eV on the spectrum's mesh, so a gap at Γ overstates its band gap.", "check_against_measurements": "None of these values has been checked against measurements.", "atoms_in_the_cell": {"As": 18, "Se": 27, "Te": 55}, "density_g_per_cm3": 5.271, "youngs_modulus_gpa": null, "mean_coordination": 2.3, "mean_bond_length_angstrom": 2.642, "formation_energy_ev_per_atom": 0.076, "static_dielectric_constant": 29.095, "refractive_index": 4.083, "tauc_gap_ev": 0.762, "bulk_modulus_gpa": null, "shear_modulus_gpa": null, "electronic_dielectric_constant": 14.908, "hse06_gap_between_levels_at_gamma_ev": 0.99, "failures": [], "structure_relaxed_by_dft": {"cubic_cell_side_angstrom": 14.899, "positions_angstrom": {"As": [[4.035, 13.105, 3.47], [8.016, 12.946, 9.819], [4.385, 6.352, 12.323], [14.01, 7.456, 14.595], [3.507, 4.738, 9.009], [1.341, 4.149, 4.069], [3.078, 8.087, 13.668], [9.223, 12.96, 1.231], [3.356, 6.854, 5.591], [2.797, 8.224, 9.01], [6.713, 13.068, 1.276], [2.12, 11.557, 11.267], [9.091, 0.495, 7.828], [12.184, 12.099, 10.961], [8.991, 6.163, 7.223], [10.305, 8.793, 12.552], [8.486, 1.658, 0.747], [8.614, 7.349, 5.059]], "Se": [[7.867, 8.68, 12.57], [3.372, 4.421, 5.376], [11.414, 6.329, 7.221], [9.636, 0.203, 2.278], [14.786, 9.157, 1.237], [11.382, 1.754, 14.277], [2.049, 7.596, 3.679], [6.428, 12.641, 3.702], [9.465, 0.373, 5.438], [2.362, 2.96, 2.201], [11.497, 5.336, 3.802], [13.671, 5.737, 10.608], [3.252, 0.728, 10.605], [9.93, 11.796, 11.914], [13.44, 6.554, 4.04], [2.682, 5.03, 11.276], [0.86, 7.505, 12.928], [3.667, 13.623, 5.811], [8.826, 4.04, 6.139], [0.058, 12.488, 5.327], [9.0, 3.682, 1.932], [12.708, 13.984, 12.346], [3.121, 10.894, 3.364], [1.489, 11.818, 14.791], [10.015, 13.234, 8.448], [7.662, 6.485, 11.665], [1.516, 7.194, 7.063]], "Te": [[1.639, 1.74, 8.869], [11.592, 3.877, 1.424], [12.951, 9.009, 3.059], [3.429, 0.702, 14.364], [0.265, 1.995, 5.066], [5.954, 7.014, 2.082], [13.022, 13.232, 1.321], [10.785, 7.796, 1.479], [3.537, 12.486, 9.258], [3.85, 12.621, 14.729], [6.648, 14.437, 8.032], [11.04, 2.88, 12.034], [5.068, 4.561, 14.116], [14.12, 0.827, 0.86], [7.684, 10.384, 9.263], [14.343, 3.849, 7.094], [0.899, 12.055, 2.578], [3.153, 10.337, 7.482], [14.198, 3.472, 11.731], [10.609, 10.084, 14.828], [6.64, 8.812, 5.98], [6.946, 13.478, 13.052], [8.293, 10.982, 6.624], [9.939, 14.137, 13.121], [6.052, 1.234, 12.897], [0.242, 10.33, 9.87], [7.719, 3.859, 9.855], [7.926, 5.192, 13.887], [5.395, 2.883, 8.764], [8.581, 1.524, 11.253], [3.209, 6.368, 1.739], [11.101, 6.013, 10.637], [7.064, 5.277, 4.493], [14.629, 5.304, 1.184], [10.929, 6.347, 13.442], [9.562, 11.442, 3.356], [5.034, 6.798, 8.649], [11.585, 8.538, 8.46], [6.452, 1.71, 4.492], [11.986, 0.242, 5.795], [12.123, 12.602, 3.963], [11.631, 10.191, 6.192], [1.553, 0.498, 2.526], [14.786, 14.543, 8.474], [3.883, 1.235, 5.367], [14.497, 10.074, 5.852], [5.977, 1.671, 1.711], [12.696, 0.822, 9.911], [3.913, 9.624, 11.611], [1.475, 0.343, 12.432], [6.286, 10.604, 0.269], [0.777, 3.598, 14.169], [13.573, 10.194, 12.152], [6.226, 9.697, 2.979], [11.933, 2.593, 7.666]]}}, "notes_on_the_results": {"why_null": "Values of youngs_modulus_gpa, bulk_modulus_gpa and shear_modulus_gpa that aren't known to be sound are left out."}, "run_times": ["melt and quench on a learned NEP in LAMMPS, and an anneal on PET-MAD-S 1.6, of which only 4 hot melts are used here, 6 runs (100 atoms): 951 to 1,229 s each on 4 vCPUs (AMD EPYC).", "r²SCAN+rVV10 dynamics in the DFT code, for one of a quench's four stages, 16 runs (100 atoms): 183 to 249 s each on one H100.", "r²SCAN+rVV10 relaxation, 4 runs (100 atoms): 602 to 694 s each on 8 vCPUs (AMD EPYC).", "r²SCAN optical spectrum and HSE06 levels in the DFT code, 4 runs (100 atoms): 125 to 229 s each on 16 vCPUs (AMD EPYC, Intel Xeon).", "r²SCAN+rVV10 elastic constants in the DFT code, with the ions' moves proposed by the learned potential PET-MAD-S 1.6, 4 runs (100 atoms): 213 to 609 s each on 16 vCPUs (AMD EPYC, Intel Xeon).", "r²SCAN response to a field in the DFT code, 4 runs (100 atoms): 24 to 32 s each on one H100.", "r²SCAN+rVV10 force constants in the DFT code, along moves proposed by the learned potential PET-MAD-S 1.6, 4 runs (100 atoms): 157 to 308 s each on 16 vCPUs (AMD EPYC, Intel Xeon)."]}